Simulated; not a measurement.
{"formula": "ThCo2P2", "space_group": "P4/nmm", "property": "plasma frequency and Fermi velocity", "method": {"name": "r²SCAN", "program": "The DFT code and BoltzTraP2 26.3.1", "known_error": "In our tests on 28 metals, its plasma frequencies missed the measured ones by 13% in the median and were mostly too high, most of all in the magnets Fe and FeSn, at 1.7 and 2.6 times the measured."}, "notes": ["BoltzTraP2 interpolated the bands from 200 irreducible k-points. The sums over the Fermi surface are at 300 K, without spin–orbit coupling. The plasma frequency is Drude's, unscreened. All electrons are taken to have one mean free path λ, which isn't calculated. Correlations that make electrons heavier are left out.", "These are the figures of the magnetic order that is given, and can change much with that order.", "The remaining notes are on the crystal's structure and ground state.", "r²SCAN can give a metal moments that are too large, or that the real one lacks, and can choose the wrong order."], "caution": "The crystal's structure or ground state is in some doubt; see the notes after the results.", "structure": {"origin_choice": 2, "cell": {"a": 4.028, "c": 9.042}, "sites": [["Th", "2c", 0.25, 0.25, 0.2494], ["Co", "2a", 0.75, 0.25, 0], ["Co", "2c", 0.25, 0.25, 0.6084], ["P", "2b", 0.75, 0.25, 0.5], ["P", "2c", 0.25, 0.25, 0.8702]], "relaxed_in": "r²SCAN", "starting_structure": "a calculated one from the Materials Project"}, "values": {"plasma_frequency_eV": 3.38, "rms_fermi_velocity_1e5_m_per_s": 4.78, "resistivity_times_mean_free_path_1e-16_ohm_m2": 21.1, "lowest_plasma_frequency_eV": 1.37, "highest_plasma_frequency_eV": 4.02, "resistivity_times_mean_free_path_along_best_axis_1e-16_ohm_m2": 14.8, "resistivity_times_mean_free_path_along_worst_axis_1e-16_ohm_m2": 135}, "ground_state": {"method": "r²SCAN", "program": "dft", "energy_above_hull_meV_per_atom": 0, "magnetic_order": "antiferromagnetic", "kind_of_order_is_decided_in_this_method": false}, "notes_on_the_results": {"notes": ["The plasma frequency is 4.02 eV in the ab plane and 1.37 along c, with a root mean square of 3.38. On their own k-mesh, these sums have 0.28 states per eV and atom at the Fermi level.", "The resistivity times λ is 14.8 × 10⁻¹⁶ Ω m² in the ab plane and 135 along c, with a harmonic mean of 21.1.", "The remaining notes are on the crystal's structure and ground state.", "Learned potentials relaxed some other structures of this formula and put them higher, and DFT didn't calculate them, so one may still be lower.", "The magnetic order is undecided, since the lowest states are too close to rank with confidence."]}, "run_times": {"this_property": ["r²SCAN single point with band energies, 5 runs (20 atoms, 288 k-points, spin-polarised): from 26 s (bands at 40 k-points) to 1.7 min (bands at 320 k-points) on 16 vCPUs (AMD EPYC), summing to 5.1 min.", "BoltzTraP2, band interpolation and Boltzmann transport, 3 runs (20 atoms, 16 bands): from 4 s (40 irreducible k-points) to 5 s (200 irreducible k-points) on 4 vCPUs (AMD EPYC), summing to 13 s.", "Together these used 82 vCPU-minutes."]}}